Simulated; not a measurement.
{"formula": "GeIr2Se5", "space_group": "P2/m", "property": "Mössbauer parameters", "of": {"nucleus": "193Ir"}, "method": {"name": "r²SCAN+rVV10", "program": "dft", "known_error": "These runs use's own PAW data, which differ from the ground state's."}, "notes": ["Spin–orbit coupling is left out, which can move the gradients at and beside Ir. In our tests it moved some heavy elements' by next to nothing, and Bi's in Bi₂Se₃ by over half."], "caution": "The crystal's structure or ground state is in some doubt; see the notes after the results.", "structure": {"cell": {"a": 7.665, "b": 3.703, "c": 12.342, "beta": 102.93}, "sites": [["Ge", "2m", 0.1674, 0, 0.3343], ["Ir", "2m", 0.2545, 0, 0.1553], ["Ir", "2n", 0.248, 0.5, 0.844], ["Se", "2m", 0.1626, 0, 0.7049], ["Se", "2m", 0.3357, 0, 0.9733], ["Se", "2n", 0.0459, 0.5, 0.1067], ["Se", "2n", 0.2415, 0.5, 0.4586], ["Se", "2n", 0.4719, 0.5, 0.2308]], "relaxed_in": "r²SCAN+rVV10", "starting_structure": "a guess, made by putting other elements into another crystal's structure, and relaxing or resizing it with learned potentials"}, "values": {"sites": {"Ir1": {"isomer_shift_mm_per_s": -0.48, "quadrupole_splitting_mm_per_s": 1.42, "Vzz_1e21_V_per_m2": 9.2, "asymmetry": 0.12, "Vzz_axis": "at 50° to its shortest bond (to Se)"}, "Ir2": {"isomer_shift_mm_per_s": -0.61, "quadrupole_splitting_mm_per_s": -1.37, "Vzz_1e21_V_per_m2": -8.12, "asymmetry": 0.75, "Vzz_axis": "along b"}}, "mean_isomer_shift_mm_per_s": -0.54}, "ground_state": {"method": "r²SCAN+rVV10", "program": "dft", "energy_above_hull_meV_per_atom": 0, "magnetic_order": "none"}, "notes_on_the_results": {"notes": ["The parameters are for atoms at rest. Velocities are for the γ ray of 73 keV. The splitting has the sign of eQVzz, for the ground level's tabulated quadrupole moment Q of +751 mb (Stone, IAEA, INDC(NDS)-0833, 2021). A site's number counts its element's sites in the structure's order.", "By Löwdin's projections in the DFT code, Ir1's d orbitals hold 7.98 electrons, and dxy + dx²−y² − (dxz + dyz)/2 − dz² is +0.02, with z along the axis of Vzz; Ir2's d orbitals hold 7.93 electrons, and dxy + dx²−y² − (dxz + dyz)/2 − dz² is +0.01, with z along the axis of Vzz. These counts move charge from anions to cations, so they compare only between sites with like neighbours, and to about 0.03 electron. A positive imbalance makes Vzz more positive, but uneven p orbitals, which aren't counted, often outweigh it.", "The isomer shift is against Ir metal, from the density at the nucleus by a straight line that is fitted to the measured shifts of 7 sites. So few sites make the known error itself unsure, and five of them are complex ions, which we calculated in salts of our own choice.", "The remaining notes are on the crystal's structure and ground state.", "At its size, the gap in r²SCAN+rVV10 is typically 20 to 40% too narrow, by our tests, and can be under half the real one."]}, "run_times": {"this_property": ["r²SCAN+rVV10 single point with electric field gradients (16 atoms, 120 k-points): 3.6 min on 4 vCPUs (Intel Xeon).", "r²SCAN+rVV10 single point (16 atoms, 120 k-points): 29 s on 16 vCPUs (AMD EPYC).", "Together these used 22 vCPU-minutes."]}}